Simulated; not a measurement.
{"formula": "ScNi2Sb", "space_group": "P6_3/mmc", "property": "Bader charges", "method": {"name": "r²SCAN, with Bader's analysis of the density", "program": "our DFT code", "known_error": "In our tests on over 100 crystals, our DFT code's and VASP's mean charges of an element differed by 0.01 e in the median, and by about 0.3 e at most, in perchlorates, where our DFT code's match a calculation with all the electrons."}, "notes": ["A Bader charge is not an oxidation state: in a salt it's usually smaller, and in an alloy it also counts how the atoms share the space.", "Our own script averages the atoms' charges, and gives any maximum of the density on a bond between two like atoms of a non-metal or metalloid to those atoms.", "Electrons between the atoms, as in an electride, count as an atom's unless the density has a maximum there.", "The values leave out spin–orbit coupling."], "values": {"mean_charges_e": {"Sc": 1.59, "Ni": -0.64, "Sb": -0.3}, "mean_basin_volumes_Å3": {"Sc": 10.7, "Ni": 15.0, "Sb": 22.1}}, "structure": {"cell": {"a": 4.195, "c": 8.229}, "sites": [["Sc", "2c", "1/3", "2/3", 0.25], ["Ni", "4f", "1/3", "2/3", 0.591], ["Sb", "2a", 0, 0, 0]], "relaxed_in": "r²SCAN", "starting_structure": "a calculated one from the Alexandria database"}, "ground_state": {"method": "r²SCAN", "program": "our DFT code", "energy_above_hull_meV_per_atom": 140, "magnetic_order": "none"}, "run_times": {"this_property": ["Our DFT code, r²SCAN single point with Bader charges (8 atoms, 864 k-points): 47 s on 4 vCPUs (Intel Xeon)."]}}